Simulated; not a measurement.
{"formula": "Ba2TiSi2O8", "space_group": "P4bm", "property": "band gap under pressure", "method": {"name": "r²SCAN, from cells of slightly less and more volume with the shape and atoms relaxed, at 0 K", "program": "dft", "known_error": "In our tests of r²SCAN on nine mostly stiff crystals without moments, the gap's dE/d ln V was on average 1.0 eV from the measured one and its dE/dP 7 meV per GPa, though a soft crystal's error per GPa can be many times that."}, "notes": ["The remaining notes are on the crystal's structure and ground state.", "In a wide-gap oxide of Ti, V, Nb, Ta, Mo or W, the gap in r²SCAN is typically 0 to 15% below the measured edge of absorption, by our tests."], "structure": {"cell": {"a": 8.552, "c": 5.214}, "sites": [["Ba", "4c", 0.1731, 0.6731, 0], ["Ti", "2a", 0, 0, 0.4596], ["Si", "4c", 0.3719, 0.8719, 0.4831], ["O", "2a", 0, 0, 0.7833], ["O", "2b", 0.5, 0, 0.3673], ["O", "4c", 0.3736, 0.8736, 0.7884], ["O", "8d", 0.0772, 0.2073, 0.3518]], "relaxed_in": "r²SCAN", "starting_structure": "a measured one from the Crystallography Open Database"}, "values": {"gap_slope_with_pressure_meV_per_GPa": 27.6, "gap_slope_with_log_volume_eV": -2.28, "least_direct_gap_slope_with_log_volume_eV": -2.33, "hydrostatic_bulk_modulus_GPa": 82.6}, "measured": ["Measured: bulk modulus 77.6 GPa (fresnoite, 298 K, adiabatic).", "Measured: bulk modulus 56.9 GPa (fresnoite, 298 K, adiabatic, constant electric field)."], "ground_state": {"method": "r²SCAN", "program": "dft", "energy_above_hull_meV_per_atom": 0, "band_gap_eV": 4.39, "magnetic_order": "none"}, "notes_on_the_results": {"notes": ["With 2% less and more volume (steps of 0.02 in ln V), and the shape and atoms relaxed, the pressure changes by +1.71 and −1.59 GPa, which is a bulk modulus of 82.6 GPa. Each 1% of volume changes a by 0.17% and c by 0.65%.", "The r²SCAN gap changes by +45 meV when squeezed and by −46 meV when stretched, so dE/d ln V is −2.28 eV and dE/dP is 27.6 meV per GPa.", "The least direct gap changes by +46 meV when squeezed and by −47 meV when stretched, so its dE/d ln V is −2.33 eV and its dE/dP is 28.2 meV per GPa."]}, "run_times": {"this_property": ["r²SCAN relaxation in a fixed cell, 5 runs (26 atoms, 90 k-points): from 16 s (1 step) to 34 s (5 steps) on 16 vCPUs (AMD EPYC), summing to 2.0 min.", "r²SCAN single point with band energies, 3 runs (26 atoms, 24 k-points, bands at 33 k-points): 12 to 15 s each on 16 vCPUs, summing to 39 s.", "Together these used 43 vCPU-minutes."]}}